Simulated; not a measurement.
{"formula": "In5Ga3", "space_group": "Cmmm", "property": "core-level shift in X-ray photoemission", "of": {"line": "In 3d", "reference": "indium, in space group 139"}, "method": {"name": "r²SCAN without spin–orbit coupling, with a core electron lifted to the Fermi level on one atom in a supercell of 64 atoms, and the valence electrons relaxed (ΔSCF). Our own script subtracts the reference crystal's result", "program": "VASP 6.6.1", "known_error": "In our tests on 43 lines of metals it missed the measured shifts by 0.3 eV on average, and Pd's and Pt's in intermetallics were about 0.6 too high."}, "notes": ["The sites of In are numbered as the structure lists them, and a value without a site is the mean over its atoms.", "A positive shift is a higher binding energy than the reference's. The initial-state part is from the level's depth in the ground state, and the screening part is positive where the hole is screened less well than in the reference. Satellites, vibrations and surfaces are left out.", "The level's depth is from the crystal's own cell, and the screening part from two runs of the supercell with the same settings, with the hole and without. There the hole's atom is a species of its own, and the others may have softer PAW files.", "The reference was calculated at its measured structure."], "values": {"binding_energy_from_the_fermi_level_eV": 443.89, "binding_energy_shift_eV": -0.01, "initial_state_part_eV": 0.0, "screening_part_eV": -0.01, "binding_energy_from_the_fermi_level_by_site_eV": {"In1": 443.9, "In2": 443.88, "In3": 443.89}, "binding_energy_shift_by_site_eV": {"In1": 0.0, "In2": -0.02, "In3": -0.01}, "initial_state_part_by_site_eV": {"In1": 0.0, "In2": -0.01, "In3": 0.0}, "screening_part_by_site_eV": {"In1": 0.0, "In2": -0.01, "In3": -0.01}, "counted_from": "the Fermi level", "reference_counted_from": "the Fermi level"}, "structure": {"cell": {"a": 4.338, "b": 4.711, "c": 18.147}, "sites": [["In", "2a", 0, 0, 0], ["In", "4k", 0, 0, 0.2821], ["In", "4l", 0, 0.5, 0.1413], ["Ga", "2d", 0, 0, 0.5], ["Ga", "4l", 0, 0.5, 0.403]], "relaxed_in": "r²SCAN", "starting_structure": "a calculated one from the Alexandria database"}, "ground_state": {"method": "r²SCAN", "program": "our DFT code", "energy_above_hull_meV_per_atom": 66, "magnetic_order": "none"}, "run_times": {"this_property": ["VASP, r²SCAN ground state with its core levels, 2 runs: 42 s (1 atom, 20×20×20 k-mesh) and 9.7 min (8 atoms, 512 k-points) on 16 vCPUs.", "VASP, r²SCAN ΔSCF core-level binding energy from a ground state and a core-hole run, 4 runs: from 4.8 min (27 atoms, 75 k-points) to 26 min (64 atoms, 16 k-points) on 16 vCPUs (AMD EPYC), summing to 58 min.", "Together these used 18 vCPU-hours.", "Its runs, timed or not, include those on its reference."]}}